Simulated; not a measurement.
{"material": "amorphous Zr₂Al₂O₇", "defect": "Sc in place of Al", "method": "These results are calculated by density functional theory, in the hybrid HSE06 unless a key names another functional. The film is modelled by 6 periodic cells, with no surface, which were chosen from 8 for a low energy and a wide gap. First the learned potential PET-MAD-S 1.6 quenched them from the melt at about 60 K/ps, with springs to keep hot anions from pairing. r²SCAN then aged each by keeping whichever of over 100 local disturbances lowered it, and r²SCAN+rVV10 relaxed it to zero stress. Plain r²SCAN then relaxed its atoms once more. Each site is a random Al atom of a cell. The film only relaxes about the defect, and isn't melted or annealed with it, so an impurity that was there during growth may be bonded otherwise. Our plane-wave PAW DFT code relaxed each charge at fixed volume and spin, first in r²SCAN (500 eV) from distorted starts and from the neighbouring charges' structures, and then in HSE06 (450 eV) from the best of those, at Γ. Spin–orbit coupling and zero-point motion are left out. Charged cells have Kumagai and Oba's correction, and vertical levels that of Gake et al., both in our own code, with the film's dielectric constants from perturbation theory in r²SCAN, at Γ in one to three of its cells.", "known_error": "In our tests, mostly on vacancies, H and main-group guests in oxides and nitrides, a site's thermodynamic level in HSE06 moved by 0.05 eV in VASP at the same structures (root mean square), by 0.2 in a cell four times as large, and by 0.2 with 60% more starts, which moved a mean of six sites by 0.1. Most hardly moved, and a few by 1 eV or more. Those starts moved HSE06's vertical levels by 0.4 eV, and formation energies in both HSE06 and r²SCAN by 0.2, apart from two sites in Si₃N₄. Where we compared them, HSE06's gaps of such cells lay from about 1.5 eV under measured ones (SiO₂ and AlN) to about 1 over (Nb₂O₅), so whether a level near an edge is in a real film's gap isn't settled.", "check_against_measurements": "In HSE06, eleven vertical levels in amorphous oxides were 0.9 eV from measured absorption, photoemission and detrapping energies (root mean square), which misses our bar of 0.6, though an absorption also has the attraction that these leave out. The error in a change was 1.2 eV, against 2.1 for predicting none. HSE06's thermodynamic levels in two silicate glasses failed against redox potentials in melts: under 80% of pairs were in order, and changes were worse than predicting none. A melt compensates each charge and these cells don't, and the errors follow the defect's charge, by about 1 eV for each unit.", "definitions": "A level is the Fermi level at which two relaxed charges are equal in energy, whatever barrier lies between them. A vertical level keeps the atoms of its first charge, and has no attraction between electron and hole. Each method's edges are its own highest filled and lowest empty levels of the same cell with nothing added. They can be tail states, and they and the film's own traps can lie on the miscoordinated atoms that a fast quench leaves. U is the level at which a charge gains an electron less that at which it loses one. It is given only at sites where every carrier is on or beside the defect, and the spin on the Sc changes in both steps with no bond between anions made or broken, so its mean needn't be the difference of the mean levels. A carrier counts as spread if under about half of it lies in a sphere of 15 atoms' volume. So small a cell can't hold a shallow, hydrogen-like state. A state with no unpaired electron is spin-restricted. Each method has its own state of each charge, which is the lowest that it found, except that one with a spread carrier has to be 0.7 eV lower to count, and one with a carrier trapped elsewhere 0.5 eV. Charges that weren't tried can be lower, as the film itself can trap further carriers. A bond is any contact within 0.45 Å of the covalent radii's sum that no third atom bridges at over 80°. Formation energies have the Fermi level at the method's own valence edge, and exchange atoms with hcp Sc and fcc Al. They leave out what the glass itself gained, where undoing the defect shows a gain. If the Sc held all the change, its formal valence would be the charge plus 3. An atom's spin or share is that in its Voronoi cell.", "charges_tried": ["+1", "0", "−1"], "site": "4 of 6", "place_angstrom": [4.23, 2.61, 1.33], "bonds_of_the_Al_that_was_there_in_r2scan": "O at 1.74, O at 1.75, O at 1.79, O at 1.80 Å", "the_host_cells_atoms_by_number_of_bonds_in_r2scan": {"Al": {"4": 10, "5": 8, "6": 2}, "O": {"2": 2, "3": 54, "4": 13, "5": 1}, "Zr": {"5": 1, "6": 8, "7": 10, "8": 1}}, "structure_before_relaxing_made_from_the_r2scan_host": {"lattice_angstrom": [[10.825, 0.363, -0.146], [0.36, 10.8, 0.11], [-0.147, 0.114, 10.931]], "positions_angstrom": {"Al1": [8.62, 1.6, 8.9], "Al2": [7.58, 10.21, 0.3], "Al3": [9.9, 3.07, 6.56], "Al4": [7.28, 7.01, 9.49], "Al5": [2.55, 7.29, 1.94], "Al6": [7.4, 5.77, 1.21], "Al7": [0.47, 0.32, 7.69], "Al8": [0.63, 0.97, 4.49], "Al9": [3.41, 1.1, 4.15], "Al10": [5.43, 6.5, 3.53], "Al11": [4.3, 4.5, 7.26], "Al12": [2.96, 9.18, 3.81], "Al13": [6.0, 3.12, 3.83], "Al14": [-0.04, 1.85, 0.77], "Al15": [7.26, 8.46, 2.86], "Al16": [5.66, 9.37, 5.38], "Al17": [8.4, 4.58, 8.65], "Al18": [2.14, 2.72, 6.81], "Al19": [8.94, 8.15, 7.1], "O20": [10.21, 2.54, 4.97], "O21": [6.53, 9.32, 1.5], "O22": [3.67, 8.76, 9.24], "O23": [0.43, 10.71, 1.55], "O24": [4.21, 10.71, 0.08], "O25": [4.81, 0.51, 8.17], "O26": [4.79, 2.16, 4.75], "O27": [2.15, 1.82, 5.27], "O28": [8.53, 4.0, 7.0], "O29": [3.69, 6.69, 3.3], "O30": [4.61, 6.11, 6.29], "O31": [0.76, 6.1, 5.64], "O32": [2.18, 10.78, 3.63], "O33": [6.29, 4.76, 0.22], "O34": [-0.23, 4.74, 3.29], "O35": [3.4, 4.2, 1.33], "O36": [8.05, 9.9, 3.7], "O37": [4.32, 10.17, 4.61], "O38": [8.63, 4.89, 4.64], "O39": [10.26, 11.22, 3.91], "O40": [4.17, 5.38, 8.77], "O41": [3.5, 7.03, 0.4], "O42": [6.34, 9.62, 10.0], "O43": [1.32, 6.0, 1.52], "O44": [7.97, 8.26, 8.53], "O45": [9.11, 2.29, 1.45], "O46": [7.23, 1.41, 7.67], "O47": [8.36, 7.0, 5.92], "O48": [5.66, 8.69, 7.03], "O49": [9.15, 9.68, 1.04], "O50": [2.59, 8.17, 5.22], "O51": [3.8, 2.76, 7.63], "O52": [1.46, 5.86, 9.66], "O53": [1.82, 1.6, 0.18], "O54": [6.36, 6.85, 2.08], "O55": [3.65, 8.99, 2.11], "O56": [10.57, 7.65, 7.48], "O57": [10.7, 8.15, 10.39], "O58": [1.82, 1.35, 8.07], "O59": [0.53, 3.49, 7.22], "O60": [8.59, 10.71, 9.57], "O61": [8.31, 6.47, 10.85], "O62": [1.35, 8.34, 2.83], "O63": [5.57, 7.18, 9.95], "O64": [4.28, 2.88, 10.47], "O65": [8.04, 4.44, 2.07], "O66": [5.87, 3.84, 6.74], "O67": [10.41, 8.63, 4.76], "O68": [6.79, 1.08, 0.3], "O69": [8.05, 3.19, 9.64], "O70": [8.78, 9.86, 6.69], "O71": [3.44, 1.49, 2.39], "O72": [2.33, 7.25, 7.62], "O73": [7.53, 2.31, 4.31], "O74": [1.0, 10.54, 6.13], "O75": [5.95, 4.93, 4.22], "O76": [0.12, 3.72, 0.63], "O77": [2.59, 4.58, 6.71], "O78": [10.08, 1.5, 10.01], "O79": [9.78, 1.59, 7.48], "O80": [2.48, 4.45, 4.0], "O81": [8.9, 7.62, 2.83], "O82": [6.11, 8.03, 4.27], "O83": [0.55, 2.24, 2.78], "O84": [1.88, 9.37, 0.04], "O85": [9.94, 5.39, 8.88], "O86": [7.17, 5.76, 8.25], "O87": [0.75, 9.53, 8.53], "O88": [5.77, 2.88, 2.13], "O89": [6.55, 10.82, 5.9], "Zr90": [4.49, 7.41, 8.03], "Zr91": [0.79, 5.48, 7.75], "Zr92": [1.76, 7.99, 9.61], "Zr93": [8.18, 0.37, 4.97], "Zr94": [7.35, 2.85, 0.66], "Zr95": [2.52, 10.81, 1.46], "Zr96": [4.41, 5.19, -0.19], "Zr97": [9.41, 3.4, 3.21], "Zr98": [10.46, 10.26, 10.58], "Zr99": [5.48, 1.82, 6.74], "Zr100": [9.79, 6.57, 4.32], "Zr101": [1.53, 4.06, 2.33], "Zr102": [7.21, 5.27, 6.0], "Zr103": [2.76, 5.99, 5.14], "Zr104": [10.26, 9.55, 2.82], "Zr105": [10.56, 6.12, 10.76], "Zr106": [4.77, 8.91, 11.19], "Zr107": [3.39, 1.39, 9.45], "Zr108": [0.95, 8.51, 6.37], "Zr109": [7.04, 10.16, 8.16], "Sc110": [4.23, 2.61, 1.33]}}, "gap_in_hse06_ev": 5.17, "gap_in_r2scan_ev": 4.0, "levels": [{"charges": "+1/0", "above_valence_edge_in_hse06_ev": 0.78, "below_conduction_edge_in_hse06_ev": 4.39, "above_valence_edge_in_r2scan_ev": 0.13, "notes_on_hse06": ["Here a carrier lies mainly on the film's atoms beyond the defect's first neighbours at charge +1, in a trap that the film has anyway or that the defect made."]}, {"charges": "0/−1", "above_valence_edge_in_hse06_ev": 4.56, "below_conduction_edge_in_hse06_ev": 0.62, "above_valence_edge_in_r2scan_ev": 3.71, "notes_on_hse06": ["Here a carrier lies mainly on the film's atoms beyond the defect's first neighbours at charge −1, in a trap that the film has anyway or that the defect made."]}], "states_in_hse06": [{"charge": "+1", "unpaired_electrons": 1, "carriers": "some trapped elsewhere in the film", "lowest_of_the_charges_tried_at_fermi_levels": "below 0.78 eV", "formation_energy_in_r2scan_ev": -1.46, "correction_included_in_hse06_ev": 0.25, "bonds_of_the_added_Sc": "O at 1.96, O at 2.02, O at 2.09, O at 2.23, O at 2.25, O at 2.26 Å", "atoms_with_most_spin": [{"atom": "O62", "spin": 0.76, "from_the_added_atom_angstrom": 6.6, "bonds": "Al at 1.88, Zr at 2.40 Å"}, {"atom": "O43", "spin": 0.21, "from_the_added_atom_angstrom": 4.9, "bonds": "Al at 1.84, Zr at 2.14, Zr at 2.17 Å"}], "other_minima": [{"uncorrected_energy_over_this_in_hse06_ev": 0.59, "unpaired_electrons": 1, "carriers": "on or beside the defect"}], "unpaired_electrons_tried_in_either_method": [1], "starts": {"HSE06": 3, "r²SCAN": 10}, "largest_force_ev_per_angstrom": 0.043, "relaxed_positions_of_atoms_that_moved_over_0.15_angstrom": {"Al2": [7.42, 10.32, 0.31], "Al5": [2.65, 7.15, 1.94], "Al12": [3.11, 9.24, 3.92], "Al14": [-0.16, 1.99, 0.64], "O20": [9.99, 2.39, 4.99], "O21": [6.36, 9.38, 1.49], "O23": [0.32, 10.34, 1.66], "O24": [4.15, 10.91, 0.15], "O25": [4.9, 0.51, 7.97], "O26": [4.68, 2.27, 4.77], "O29": [3.75, 6.54, 3.27], "O32": [1.98, 10.55, 3.65], "O35": [3.51, 3.96, 1.24], "O37": [4.29, 10.23, 4.77], "O38": [8.81, 4.86, 4.69], "O42": [6.22, 9.76, 9.96], "O43": [1.48, 5.83, 1.41], "O49": [8.94, 9.67, 1.02], "O50": [2.52, 8.08, 5.07], "O51": [3.83, 2.71, 7.44], "O53": [1.6, 1.78, 0.66], "O55": [3.41, 8.89, 2.18], "O60": [8.49, 10.8, 9.66], "O62": [1.0, 7.63, 2.72], "O64": [4.2, 2.89, 10.12], "O68": [6.51, 1.19, 0.39], "O71": [3.41, 1.24, 2.54], "O73": [7.25, 2.3, 4.8], "O76": [-0.01, 3.78, 0.72], "O83": [0.56, 2.23, 3.04], "O88": [5.96, 2.83, 2.25], "Zr95": [2.35, 10.79, 1.54], "Zr96": [4.4, 5.02, -0.19], "Zr97": [9.58, 3.54, 3.23], "Zr99": [5.64, 1.91, 6.6], "Zr101": [1.68, 3.82, 2.2], "Zr104": [10.0, 9.52, 2.83], "Zr107": [3.55, 1.3, 9.17], "Sc110": [4.54, 1.96, 1.11]}}, {"charge": "0", "unpaired_electrons": 0, "lowest_of_the_charges_tried_at_fermi_levels": "above 0.78 eV and below 4.56 eV", "formation_energy_in_r2scan_ev": -1.33, "bonds_of_the_added_Sc": "O at 1.93, O at 2.01, O at 2.10, O at 2.25, O at 2.25, O at 2.26 Å", "unpaired_electrons_tried_in_either_method": [0], "starts": {"HSE06": 1, "r²SCAN": 7}, "largest_force_ev_per_angstrom": 0.043, "relaxed_positions_of_atoms_that_moved_over_0.15_angstrom": {"Al9": [3.33, 1.0, 4.23], "O20": [10.01, 2.45, 4.94], "O24": [4.21, 10.93, 0.11], "O25": [4.87, 0.5, 7.96], "O34": [-0.1, 4.85, 3.3], "O35": [3.57, 3.99, 1.25], "O42": [6.26, 9.76, 9.97], "O43": [1.48, 5.82, 1.44], "O51": [3.82, 2.71, 7.42], "O53": [1.72, 1.81, 0.61], "O57": [10.77, 8.16, 10.53], "O64": [4.22, 2.92, 10.09], "O65": [8.17, 4.52, 2.01], "O68": [6.57, 1.18, 0.38], "O71": [3.5, 1.26, 2.5], "O73": [7.21, 2.25, 4.82], "O76": [-0.01, 3.73, 0.79], "O83": [0.56, 2.24, 2.94], "O88": [5.99, 2.83, 2.24], "Zr94": [7.47, 2.92, 0.75], "Zr97": [9.59, 3.6, 3.19], "Zr99": [5.62, 1.87, 6.57], "Zr101": [1.73, 3.87, 2.17], "Zr107": [3.54, 1.33, 9.16], "Sc110": [4.58, 1.98, 1.08]}}, {"charge": "−1", "unpaired_electrons": 1, "carriers": "some trapped elsewhere in the film", "lowest_of_the_charges_tried_at_fermi_levels": "above 4.56 eV", "formation_energy_in_r2scan_ev": 2.38, "correction_included_in_hse06_ev": -0.02, "bonds_of_the_added_Sc": "O at 1.95, O at 2.02, O at 2.05, O at 2.23, O at 2.23, O at 2.33 Å", "atoms_with_most_spin": [{"atom": "Zr90", "spin": 0.29, "from_the_added_atom_angstrom": 6.5, "bonds": "O at 2.07, O at 2.11, O at 2.13, O at 2.13, O at 2.23, O at 2.25 Å"}, {"atom": "Zr92", "spin": 0.26, "from_the_added_atom_angstrom": 6.2, "bonds": "O at 2.08, O at 2.08, O at 2.17, O at 2.18, O at 2.21, O at 2.23, O at 2.34 Å"}, {"atom": "Zr96", "spin": 0.1, "from_the_added_atom_angstrom": 3.4, "bonds": "O at 1.98, O at 2.02, O at 2.02, O at 2.21, O at 2.43, O at 2.58 Å"}], "unpaired_electrons_tried_in_either_method": [1], "starts": {"HSE06": 2, "r²SCAN": 8}, "largest_force_ev_per_angstrom": 0.028, "relaxed_positions_of_atoms_that_moved_over_0.15_angstrom": {"O20": [10.03, 2.48, 4.94], "O22": [3.71, 8.98, 9.24], "O24": [4.23, 10.97, 0.17], "O25": [4.89, 0.48, 7.93], "O34": [-0.1, 4.88, 3.29], "O35": [3.55, 4.04, 1.15], "O42": [6.28, 9.77, 9.98], "O43": [1.49, 5.84, 1.46], "O51": [3.84, 2.68, 7.38], "O53": [1.7, 1.84, 0.61], "O57": [10.82, 8.15, 10.54], "O64": [4.22, 2.82, 10.04], "O65": [8.16, 4.53, 2.0], "O68": [6.6, 1.19, 0.37], "O71": [3.46, 1.36, 2.51], "O73": [7.22, 2.24, 4.79], "O76": [-0.01, 3.75, 0.8], "O83": [0.56, 2.26, 2.95], "O84": [1.92, 9.56, -0.01], "O88": [5.98, 2.84, 2.22], "Zr92": [1.91, 8.01, 9.67], "Zr94": [7.45, 2.94, 0.73], "Zr97": [9.6, 3.62, 3.17], "Zr99": [5.63, 1.86, 6.56], "Zr101": [1.76, 3.86, 2.13], "Zr107": [3.54, 1.25, 9.14], "Sc110": [4.55, 2.05, 1.04]}}]}